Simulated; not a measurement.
{"pair": "K–I", "atomic_numbers": [19, 53], "series": ["Short-range repulsion between K and another atom", "Short-range repulsion between I and another atom"], "about": "The energy of two neutral atoms as they're pushed together, over that of the separate atoms in the same method. It sets how an ion scatters and slows in plasma etching, sputtering and implantation. Each value is that of the lowest electronic state found with the nuclei at rest. A real collision can be too fast to stay in that state, and can eject electrons, and in a solid the neighbours change the last few eV.", "method": "All-electron calculations in PySCF, spin-unrestricted, with scalar relativity (spin-free X2C), Gaussian nuclei, density fitting and no spin–orbit coupling. The basis is Dyall's uncontracted all-electron triple-zeta one, to which we added even-tempered diffuse functions, and d and f functions in its gaps. It has no counterpoise correction. Of the functionals, r²SCAN is the main one, and only ωB97M-V has a term for dispersion.", "search": "At each distance r²SCAN searched the spins and the numbers of filled σ, π, δ and φ orbitals, in the like double-zeta basis, with real orbitals and the symmetry C2v. It moved one electron at a time, tried the neighbouring distances' configurations and orbitals, and tried opposite spins on the two atoms. The other methods ranked up to twelve of its configurations within 2 eV of its lowest, in that basis. Its own lowest few and each of theirs were then run in the triple-zeta basis, where each method gives its lowest. They all start from r²SCAN's orbitals, so they can miss a state that it puts higher or lacks, as where Hartree–Fock would part the two spins further, or slide into another of the same symmetry. No solution's stability was tested, so one may be a saddle point, and too high. For each free atom, up to eight within 2 eV were run in every method. A d-block atom was also run from every high-spin filling of its s and d orbitals, and of their hybrids. Under about 100 eV, Hartree–Fock then made a like search of its own for the pair, and gives the lower of its two results. MP2 and CCSD(T) weren't run on that search's states.", "correlated_methods": "CCSD(T) is unrestricted MP2 in the triple-zeta basis, plus the difference between CCSD(T) and MP2 in the double-zeta one, without its highest empty orbitals. For the pair it's the lowest over the configurations that are lowest in r²SCAN, ωB97M-V or MP2. A run with an amplitude over 0.6 has broken down, and isn't counted, for the pair or for an atom. CCSD(T) also needs the same Hartree–Fock determinant in both bases. So under 100 eV it isn't given where a jump in the difference between their MP2 correlation energies suggests otherwise, as at about 0.2% of points. MP2 and CCSD(T) correlate the outer 26 of the 72 electrons, and are given only at distances where a gap still lies between those and the rest. In MP2 tests of four heavy pairs that freeze shallow shells, that raised the repulsion by up to 4% at 20 to 110 eV, and by up to 16% at a few eV.", "formulas": "ZBL, Kr–C and Molière aren't calculations of this pair. They're the general screened Coulomb formulas that simulators of sputtering and implantation use, with the last two on Firsov's screening length, as in SDTrimSP's manual (Mutzke et al., report IPP 2019-02).", "numerical_checks": "A sample of 89 pairs was searched again, about twice as widely. Atoms with open d shells are the hardest to search, and there is one such atom in 39 of those pairs, and two in 14. Of the sample's 1845 distances, the second search was over 0.05 eV lower at 5 (at worst by 0.08 eV, for Mg–La at 2.2 Å, or 4% of its energy of 2.11 eV), and the first at 4 (at worst by 0.12 eV, for Br–Zr at 2 Å, or 7.1% of its energy of -1.67 eV). At 24 test geometries of 12 pairs, a much finer grid, exact integrals on the same density, and dropping fewer nearly dependent functions each moved r²SCAN's repulsion by at most 0.004 eV, and at most 0.7%.", "lab_check": "This sort of pair hasn't been checked against measurements, which we have only for pairs of noble gases. Pairs of noble gases missed our check against 26 curves of 14 pairs, which were fitted to the scattering of fast beams between 1954 and 1974, and mostly come from one review (Leonas, Sov. Phys. Usp. 15, 266 (1973)). At the middles of those curves, from 0.4 to 78 eV, r²SCAN's closest approach is off by a mean 5.4% (the mark was 5%, the signed mean is +3.7% and the worst 13%), CCSD(T)'s by 5.4% and the ZBL formula's by 9.7%. In its changes between pairs, of a mean 0.61 Å, r²SCAN is off by 21% (the mark was a third), with the right sign in 219 of the 222 over 0.1 Å.", "free_atoms_in_r²SCAN": {"K": {"spin": 1, "highest_filled_level_eV": -2.59}, "I": {"spin": 1, "highest_filled_level_eV": -7.0}}, "energies_eV": [{"distance_Å": 0.25, "r²SCAN": 10359.3, "LDA": 10333.8, "PBE0": 10354.9, "ωB97M-V": 10360.8, "Hartree–Fock": 10378.7, "ZBL": 10385.0, "Kr–C": 10070.3, "Molière": 10111.7}, {"distance_Å": 0.3, "r²SCAN": 6794.9, "LDA": 6774.5, "PBE0": 6791.2, "ωB97M-V": 6796.1, "Hartree–Fock": 6809.0, "ZBL": 6722.1, "Kr–C": 6549.7, "Molière": 6821.2}, {"distance_Å": 0.35, "r²SCAN": 4584.7, "LDA": 4567.7, "PBE0": 4582.0, "ωB97M-V": 4585.9, "Hartree–Fock": 4597.5, "ZBL": 4542.5, "Kr–C": 4437.0, "Molière": 4814.7}, {"distance_Å": 0.4, "r²SCAN": 3224.3, "LDA": 3209.2, "PBE0": 3222.3, "ωB97M-V": 3225.7, "Hartree–Fock": 3237.6, "MP2": 3231.9, "CCSD(T)": 3232.4, "ZBL": 3174.7, "Kr–C": 3101.0, "Molière": 3508.2}, {"distance_Å": 0.45, "r²SCAN": 2350.5, "LDA": 2336.9, "PBE0": 2349.0, "ωB97M-V": 2352.1, "Hartree–Fock": 2364.1, "MP2": 2358.2, "CCSD(T)": 2358.8, "ZBL": 2279.5, "Kr–C": 2222.2, "Molière": 2615.2}, {"distance_Å": 0.5, "r²SCAN": 1766.6, "LDA": 1754.8, "PBE0": 1765.6, "ωB97M-V": 1768.3, "Hartree–Fock": 1779.6, "MP2": 1773.9, "CCSD(T)": 1774.6, "ZBL": 1673.3, "Kr–C": 1625.9, "Molière": 1982.6}, {"distance_Å": 0.6, "r²SCAN": 1024.9, "LDA": 1015.6, "PBE0": 1024.2, "ωB97M-V": 1026.5, "Hartree–Fock": 1036.4, "MP2": 1030.6, "CCSD(T)": 1031.3, "ZBL": 949.7, "Kr–C": 915.2, "Molière": 1180.8}, {"distance_Å": 0.7, "r²SCAN": 616.3, "LDA": 609.2, "PBE0": 616.0, "ωB97M-V": 617.8, "Hartree–Fock": 626.1, "MP2": 620.3, "CCSD(T)": 621.1, "ZBL": 567.9, "Kr–C": 542.7, "Molière": 726.5}, {"distance_Å": 0.8, "r²SCAN": 396.5, "LDA": 391.2, "PBE0": 396.4, "ωB97M-V": 397.9, "Hartree–Fock": 404.1, "MP2": 398.9, "CCSD(T)": 399.6, "ZBL": 353.1, "Kr–C": 334.6, "Molière": 457.1}, {"distance_Å": 0.9, "r²SCAN": 266.5, "LDA": 262.0, "PBE0": 266.3, "ωB97M-V": 267.6, "Hartree–Fock": 273.3, "MP2": 268.1, "CCSD(T)": 268.8, "ZBL": 226.2, "Kr–C": 212.4, "Molière": 292.3}, {"distance_Å": 1.0, "r²SCAN": 184.3, "LDA": 180.4, "PBE0": 184.2, "ωB97M-V": 185.3, "Hartree–Fock": 190.6, "MP2": 185.6, "CCSD(T)": 186.3, "ZBL": 148.5, "Kr–C": 137.9, "Molière": 189.3}, {"distance_Å": 1.1, "r²SCAN": 128.7, "LDA": 125.3, "PBE0": 128.6, "ωB97M-V": 129.6, "Hartree–Fock": 134.5, "MP2": 129.7, "CCSD(T)": 130.4, "ZBL": 99.61, "Kr–C": 91.02, "Molière": 123.9}, {"distance_Å": 1.2, "r²SCAN": 89.65, "LDA": 86.79, "PBE0": 89.63, "ωB97M-V": 90.66, "Hartree–Fock": 94.55, "MP2": 90.48, "CCSD(T)": 91.11, "ZBL": 68.06, "Kr–C": 60.88, "Molière": 81.73}, {"distance_Å": 1.3, "r²SCAN": 62.47, "LDA": 59.75, "PBE0": 62.44, "ωB97M-V": 63.0, "Hartree–Fock": 66.88, "MP2": 62.58, "CCSD(T)": 63.24, "ZBL": 47.3, "Kr–C": 41.15, "Molière": 54.3}, {"distance_Å": 1.4, "r²SCAN": 43.84, "LDA": 41.3, "PBE0": 43.61, "ωB97M-V": 44.06, "Hartree–Fock": 47.53, "MP2": 43.71, "CCSD(T)": 44.28, "ZBL": 33.38, "Kr–C": 28.04, "Molière": 36.29}, {"distance_Å": 1.5, "r²SCAN": 31.17, "LDA": 29.0, "PBE0": 30.99, "ωB97M-V": 31.37, "Hartree–Fock": 34.41, "MP2": 31.06, "CCSD(T)": 31.57, "ZBL": 23.89, "Kr–C": 19.23, "Molière": 24.38}, {"distance_Å": 1.6, "r²SCAN": 22.29, "LDA": 20.42, "PBE0": 22.16, "ωB97M-V": 22.51, "Hartree–Fock": 25.25, "MP2": 22.26, "CCSD(T)": 22.72, "ZBL": 17.32, "Kr–C": 13.26, "Molière": 16.45}, {"distance_Å": 1.8, "r²SCAN": 10.73, "LDA": 9.336, "PBE0": 10.68, "ωB97M-V": 10.96, "Hartree–Fock": 13.35, "MP2": 10.85, "CCSD(T)": 11.25, "ZBL": 9.43, "Kr–C": 6.393, "Molière": 7.574}, {"distance_Å": 2.0, "r²SCAN": 4.058, "LDA": 3.008, "PBE0": 4.04, "ωB97M-V": 4.199, "Hartree–Fock": 6.158, "MP2": 4.134, "CCSD(T)": 4.47, "ZBL": 5.339, "Kr–C": 3.124, "Molière": 3.531}, {"distance_Å": 2.2, "r²SCAN": 0.242, "LDA": -0.536, "PBE0": 0.259, "ωB97M-V": 0.327, "Hartree–Fock": 1.919, "MP2": 0.269, "CCSD(T)": 0.55, "ZBL": 3.12, "Kr–C": 1.543, "Molière": 1.663}, {"distance_Å": 2.4, "r²SCAN": -1.856, "LDA": -2.426, "PBE0": -1.805, "ωB97M-V": -1.798, "Hartree–Fock": -0.473, "MP2": -1.846, "CCSD(T)": -1.611, "ZBL": 1.869, "Kr–C": 0.769, "Molière": 0.79}, {"distance_Å": 2.6, "r²SCAN": -2.936, "LDA": -3.354, "PBE0": -2.858, "ωB97M-V": -2.888, "Hartree–Fock": -1.748, "MP2": -2.925, "CCSD(T)": -2.724, "ZBL": 1.141, "Kr–C": 0.386, "Molière": 0.378}], "closest_approach": {"about": "The turning point of a head-on collision with that energy in the centre-of-mass frame, by interpolating each method's energies.", "values": [{"energy_eV": 1, "distance_Å": {"r²SCAN": 2.149, "LDA": 2.098, "PBE0": 2.15, "ωB97M-V": 2.155, "Hartree–Fock": 2.264, "MP2": 2.152, "CCSD(T)": 2.17, "ZBL": 2.655, "Kr–C": 2.324, "Molière": 2.336}, "formulas'_errors_in_%_of_r²SCAN's_distance": {"ZBL": 23.5, "Kr–C": 8.1, "Molière": 8.7}, "of_the_methods_but_Hartree–Fock": {"spread_in_%_of_r²SCAN's_distance": 3.3, "against_ZBL": "all stop the atoms closer together"}}, {"energy_eV": 3, "distance_Å": {"r²SCAN": 2.045, "LDA": 2.0, "PBE0": 2.045, "ωB97M-V": 2.051, "Hartree–Fock": 2.137, "MP2": 2.048, "CCSD(T)": 2.062, "ZBL": 2.215, "Kr–C": 2.011, "Molière": 2.043}, "formulas'_errors_in_%_of_r²SCAN's_distance": {"ZBL": 8.3, "Kr–C": -1.6, "Molière": -0.1}, "of_the_methods_but_Hartree–Fock": {"spread_in_%_of_r²SCAN's_distance": 3.0, "against_ZBL": "all stop the atoms closer together"}}, {"energy_eV": 10, "distance_Å": {"r²SCAN": 1.817, "LDA": 1.784, "PBE0": 1.816, "ωB97M-V": 1.823, "Hartree–Fock": 1.881, "MP2": 1.82, "CCSD(T)": 1.83, "ZBL": 1.78, "Kr–C": 1.677, "Molière": 1.728}, "formulas'_errors_in_%_of_r²SCAN's_distance": {"ZBL": -2.1, "Kr–C": -7.7, "Molière": -4.9}, "of_the_methods_but_Hartree–Fock": {"spread_in_%_of_r²SCAN's_distance": 2.5, "against_ZBL": "all stop the atoms farther apart"}}, {"energy_eV": 30, "distance_Å": {"r²SCAN": 1.511, "LDA": 1.49, "PBE0": 1.51, "ωB97M-V": 1.513, "Hartree–Fock": 1.544, "MP2": 1.51, "CCSD(T)": 1.515, "ZBL": 1.431, "Kr–C": 1.382, "Molière": 1.448}, "formulas'_errors_in_%_of_r²SCAN's_distance": {"ZBL": -5.3, "Kr–C": -8.5, "Molière": -4.2}, "of_the_methods_but_Hartree–Fock": {"spread_in_%_of_r²SCAN's_distance": 1.7, "against_ZBL": "all stop the atoms farther apart"}}, {"energy_eV": 100, "distance_Å": {"r²SCAN": 1.17, "LDA": 1.162, "PBE0": 1.17, "ωB97M-V": 1.173, "Hartree–Fock": 1.184, "MP2": 1.172, "CCSD(T)": 1.174, "ZBL": 1.099, "Kr–C": 1.077, "Molière": 1.151}, "formulas'_errors_in_%_of_r²SCAN's_distance": {"ZBL": -6.1, "Kr–C": -7.9, "Molière": -1.6}, "of_the_methods_but_Hartree–Fock": {"spread_in_%_of_r²SCAN's_distance": 1.1, "against_ZBL": "all stop the atoms farther apart"}}, {"energy_eV": 300, "distance_Å": {"r²SCAN": 0.869, "LDA": 0.865, "PBE0": 0.869, "ωB97M-V": 0.87, "Hartree–Fock": 0.875, "MP2": 0.871, "CCSD(T)": 0.871, "ZBL": 0.836, "Kr–C": 0.823, "Molière": 0.894}, "formulas'_errors_in_%_of_r²SCAN's_distance": {"ZBL": -3.8, "Kr–C": -5.3, "Molière": 2.9}, "of_the_methods_but_Hartree–Fock": {"spread_in_%_of_r²SCAN's_distance": 0.7, "against_ZBL": "all stop the atoms farther apart"}}, {"energy_eV": 1000, "distance_Å": {"r²SCAN": 0.605, "LDA": 0.603, "PBE0": 0.605, "ωB97M-V": 0.605, "Hartree–Fock": 0.607, "MP2": 0.606, "CCSD(T)": 0.606, "ZBL": 0.59, "Kr–C": 0.584, "Molière": 0.634}, "formulas'_errors_in_%_of_r²SCAN's_distance": {"ZBL": -2.4, "Kr–C": -3.4, "Molière": 4.8}, "of_the_methods_but_Hartree–Fock": {"spread_in_%_of_r²SCAN's_distance": 0.5, "against_ZBL": "all stop the atoms farther apart"}}, {"energy_eV": 3000, "distance_Å": {"r²SCAN": 0.411, "LDA": 0.4102, "PBE0": 0.4109, "ωB97M-V": 0.411, "Hartree–Fock": 0.4116, "MP2": 0.4113, "CCSD(T)": 0.4114, "ZBL": 0.4083, "Kr–C": 0.4048, "Molière": 0.4262}, "formulas'_errors_in_%_of_r²SCAN's_distance": {"ZBL": -0.7, "Kr–C": -1.5, "Molière": 3.7}, "of_the_methods_but_Hartree–Fock": {"spread_in_%_of_r²SCAN's_distance": 0.3, "against_ZBL": "all stop the atoms farther apart"}}]}, "momentum_transfer_cross_section": {"about": "The classical scattering integral of 1 − cos θ over the impact area, at that energy in the centre-of-mass frame, by our own quadrature. A calculated curve counts only where it's positive, so the pair's attraction is left out. The nuclear stopping is the energy that the moving atom loses to one at rest, integrated over the impact area, and so is that area times half its loss in a head-on collision. It's for the elements' mean masses, and leaves out electronic stopping.", "values": [{"energy_eV": 100, "area_Å²": {"r²SCAN": 5.11, "LDA": 5.01, "PBE0": 5.1, "ωB97M-V": 5.13, "Hartree–Fock": 5.26, "MP2": 5.11, "CCSD(T)": 5.13, "ZBL": 4.46, "Kr–C": 4.26, "Molière": 4.8}, "formulas'_errors_in_%_of_r²SCAN's_area": {"ZBL": -12.8, "Kr–C": -16.6, "Molière": -6.1}, "nuclear_stopping": {"K on I": {"energy_in_the_laboratory_eV": 131, "eV_Å²": {"r²SCAN": 241.0, "ZBL": 210.0}}, "I on K": {"energy_in_the_laboratory_eV": 425, "eV_Å²": {"r²SCAN": 781.0, "ZBL": 681.0}}}}, {"energy_eV": 300, "area_Å²": {"r²SCAN": 2.96, "LDA": 2.93, "PBE0": 2.96, "ωB97M-V": 2.97, "Hartree–Fock": 3.02, "MP2": 2.97, "CCSD(T)": 2.98, "ZBL": 2.65, "Kr–C": 2.57, "Molière": 3.0}, "formulas'_errors_in_%_of_r²SCAN's_area": {"ZBL": -10.6, "Kr–C": -13.3, "Molière": 1.2}, "nuclear_stopping": {"K on I": {"energy_in_the_laboratory_eV": 392, "eV_Å²": {"r²SCAN": 419.0, "ZBL": 375.0}}, "I on K": {"energy_in_the_laboratory_eV": 1274, "eV_Å²": {"r²SCAN": 1360.0, "ZBL": 1220.0}}}}, {"energy_eV": 1000, "area_Å²": {"r²SCAN": 1.46, "LDA": 1.45, "PBE0": 1.46, "ωB97M-V": 1.46, "Hartree–Fock": 1.47, "MP2": 1.46, "CCSD(T)": 1.46, "ZBL": 1.38, "Kr–C": 1.35, "Molière": 1.6}, "formulas'_errors_in_%_of_r²SCAN's_area": {"ZBL": -5.4, "Kr–C": -7.6, "Molière": 9.6}, "nuclear_stopping": {"K on I": {"energy_in_the_laboratory_eV": 1308, "eV_Å²": {"r²SCAN": 686.0, "ZBL": 649.0}}, "I on K": {"energy_in_the_laboratory_eV": 4246, "eV_Å²": {"r²SCAN": 2230.0, "ZBL": 2110.0}}}}, {"energy_eV": 3000, "area_Å²": {"r²SCAN": 0.712, "LDA": 0.709, "PBE0": 0.712, "ωB97M-V": 0.712, "Hartree–Fock": 0.715, "MP2": 0.714, "CCSD(T)": 0.714, "ZBL": 0.69, "Kr–C": 0.677, "Molière": 0.778}, "formulas'_errors_in_%_of_r²SCAN's_area": {"ZBL": -3.1, "Kr–C": -4.9, "Molière": 9.3}, "nuclear_stopping": {"K on I": {"energy_in_the_laboratory_eV": 3924, "eV_Å²": {"r²SCAN": 1010.0, "ZBL": 975.0}}, "I on K": {"energy_in_the_laboratory_eV": 12737, "eV_Å²": {"r²SCAN": 3270.0, "ZBL": 3160.0}}}}]}, "electronic_states": {"about": "In r²SCAN. The screening is the energy as a share of the bare nuclei's repulsion. The spin is the excess of electrons with one spin over those with the other, or 2S. Where S² is well over S(S + 1), the determinant mixes several spin states, and its spin needn't be the true ground state's. Other methods' spins are given where their lowest configuration's differs. A dipole is positive if the second atom's end is. The next configuration's energy is over the lowest's, and is given only where one that was run lies within 1 eV. It has to differ in its numbers of σ, π, δ or φ electrons, or of doubly filled orbitals.", "values": [{"distance_Å": 0.25, "screening": 0.179, "electrons": "28 σ, 29 π, 12 δ, 3 φ", "spin": 2, "S²": 2.01, "highest_filled_level_eV": -3.24, "dipole_D": 1.53, "starts_tried": 25}, {"distance_Å": 0.3, "screening": 0.141, "electrons": "29 σ, 31 π, 12 δ", "spin": 2, "S²": 2.47, "highest_filled_level_eV": -3.84, "dipole_D": 0.66, "next_configuration_eV": 0.53, "starts_tried": 20}, {"distance_Å": 0.35, "screening": 0.111, "electrons": "28 σ, 32 π, 12 δ", "spin": 0, "S²": 0.0, "highest_filled_level_eV": -4.07, "dipole_D": -3.86, "spin_in_other_methods": {"Hartree–Fock": 2}, "next_configuration_eV": 0.34, "starts_tried": 11}, {"distance_Å": 0.4, "screening": 0.0889, "electrons": "28 σ, 32 π, 12 δ", "spin": 0, "S²": 0.0, "highest_filled_level_eV": -4.27, "dipole_D": -4.2, "starts_tried": 8}, {"distance_Å": 0.45, "screening": 0.0729, "electrons": "28 σ, 32 π, 12 δ", "spin": 0, "S²": 0.0, "highest_filled_level_eV": -4.16, "dipole_D": -4.61, "next_configuration_eV": 0.89, "starts_tried": 9}, {"distance_Å": 0.5, "screening": 0.0609, "electrons": "30 σ, 30 π, 12 δ", "spin": 2, "S²": 2.01, "highest_filled_level_eV": -3.56, "dipole_D": -4.89, "next_configuration_eV": 0.16, "starts_tried": 19}, {"distance_Å": 0.6, "screening": 0.0424, "electrons": "30 σ, 30 π, 12 δ", "spin": 2, "S²": 2.01, "highest_filled_level_eV": -3.69, "dipole_D": -2.23, "starts_tried": 18}, {"distance_Å": 0.7, "screening": 0.0298, "electrons": "30 σ, 30 π, 12 δ", "spin": 2, "S²": 2.01, "highest_filled_level_eV": -3.36, "dipole_D": -0.18, "starts_tried": 23}, {"distance_Å": 0.8, "screening": 0.0219, "electrons": "30 σ, 31 π, 11 δ", "spin": 2, "S²": 2.01, "highest_filled_level_eV": -3.83, "dipole_D": -0.78, "next_configuration_eV": 0.28, "starts_tried": 21}, {"distance_Å": 0.9, "screening": 0.0165, "electrons": "30 σ, 32 π, 10 δ", "spin": 2, "S²": 2.0, "highest_filled_level_eV": -4.64, "dipole_D": -2.44, "next_configuration_eV": 0.84, "starts_tried": 17}, {"distance_Å": 1.0, "screening": 0.0127, "electrons": "30 σ, 32 π, 10 δ", "spin": 2, "S²": 2.0, "highest_filled_level_eV": -3.28, "dipole_D": -2.64, "next_configuration_eV": 0.75, "starts_tried": 18}, {"distance_Å": 1.1, "screening": 0.00977, "electrons": "30 σ, 32 π, 10 δ", "spin": 2, "S²": 2.01, "highest_filled_level_eV": -2.33, "dipole_D": -2.46, "next_configuration_eV": 0.62, "starts_tried": 18}, {"distance_Å": 1.2, "screening": 0.00742, "electrons": "31 σ, 32 π, 9 δ", "spin": 2, "S²": 2.0, "highest_filled_level_eV": -3.0, "dipole_D": -0.38, "next_configuration_eV": 0.54, "starts_tried": 19}, {"distance_Å": 1.3, "screening": 0.0056, "electrons": "31 σ, 32 π, 9 δ", "spin": 2, "S²": 2.0, "highest_filled_level_eV": -2.55, "dipole_D": -0.67, "spin_in_other_methods": {"LDA": 0, "PBE0": 0, "ωB97M-V": 0, "MP2": 0, "CCSD(T)": 0}, "next_configuration_eV": 0.25, "starts_tried": 17}, {"distance_Å": 1.4, "screening": 0.00423, "electrons": "32 σ, 32 π, 8 δ", "spin": 0, "S²": 0.0, "highest_filled_level_eV": -3.2, "dipole_D": -0.13, "next_configuration_eV": 0.5, "starts_tried": 13}, {"distance_Å": 1.5, "screening": 0.00322, "electrons": "32 σ, 32 π, 8 δ", "spin": 0, "S²": 0.0, "highest_filled_level_eV": -3.25, "dipole_D": -0.59, "next_configuration_eV": 0.9, "starts_tried": 12}, {"distance_Å": 1.6, "screening": 0.00246, "electrons": "32 σ, 32 π, 8 δ", "spin": 0, "S²": 0.0, "highest_filled_level_eV": -3.24, "dipole_D": -1.55, "next_configuration_eV": 0.83, "starts_tried": 12}, {"distance_Å": 1.8, "screening": 0.00133, "electrons": "32 σ, 32 π, 8 δ", "spin": 0, "S²": 0.0, "highest_filled_level_eV": -3.35, "dipole_D": -4.35, "starts_tried": 8}, {"distance_Å": 2.0, "screening": 0.00056, "electrons": "32 σ, 32 π, 8 δ", "spin": 0, "S²": 0.0, "highest_filled_level_eV": -3.94, "dipole_D": -6.15, "starts_tried": 6}, {"distance_Å": 2.2, "screening": 3.67e-05, "electrons": "32 σ, 32 π, 8 δ", "spin": 0, "S²": 0.0, "highest_filled_level_eV": -4.55, "dipole_D": -7.17, "starts_tried": 5}, {"distance_Å": 2.4, "screening": -0.000307, "electrons": "32 σ, 32 π, 8 δ", "spin": 0, "S²": 0.0, "highest_filled_level_eV": -4.93, "dipole_D": -8.03, "starts_tried": 5}, {"distance_Å": 2.6, "screening": -0.000526, "electrons": "32 σ, 32 π, 8 δ", "spin": 0, "S²": 0.0, "highest_filled_level_eV": -5.1, "dipole_D": -8.89, "starts_tried": 5}]}, "convergence_with_the_basis": [{"distance_Å": 0.4, "r²SCAN_eV": {"double_zeta": 3261.4, "triple_zeta": 3224.3, "quadruple_zeta": 3217.3}, "triple_over_quadruple_in_%": 0.2}, {"distance_Å": 0.9, "r²SCAN_eV": {"double_zeta": 272.7, "triple_zeta": 266.5, "quadruple_zeta": 265.8}, "triple_over_quadruple_in_%": 0.2}, {"distance_Å": 1.5, "r²SCAN_eV": {"double_zeta": 31.67, "triple_zeta": 31.17, "quadruple_zeta": 31.03}, "triple_over_quadruple_in_%": 0.5}, {"distance_Å": 2.0, "r²SCAN_eV": {"double_zeta": 4.129, "triple_zeta": 4.058, "quadruple_zeta": 4.033}, "triple_over_quadruple_in_%": 0.6}], "against_VASP": {"about": "How close VASP's PAW files can come. These are other runs than those above: r²SCAN without spin and with Fermi smearing of 0.3 eV, for the pair and its atoms, so that both codes treat spin and occupations alike. The values are free energies. VASP had its PBE-made files, a cubic box of 11 Å and the stated cutoff. Its error is against PySCF with all electrons, and includes those of its frozen cores, its overlapping spheres, its cutoff and its box, and that of PySCF's basis. The box's reached 3.5% in tests with Cs, at 3 eV. VASP's error is given as a percentage only where the all-electron repulsion is over 3 eV. A null is a run that didn't converge or finish, as VASP's may not where its spheres overlap far.", "values": [{"distance_Å": 0.9, "all_electrons_eV": 267.3, "VASP_eV": {"K_pv and I at 400 eV": 63.4, "K_sv and I at 400 eV": 134.8, "K_sv_GW and I_sv_GW at 900 eV": 279.8}, "error_in_%": {"K_pv and I at 400 eV": -76.3, "K_sv and I at 400 eV": -49.6, "K_sv_GW and I_sv_GW at 900 eV": 4.7}}, {"distance_Å": 1.0, "all_electrons_eV": 185.1, "VASP_eV": {"K_pv and I at 400 eV": 42.24, "K_sv and I at 400 eV": 97.03, "K_sv_GW and I_sv_GW at 900 eV": 184.9}, "error_in_%": {"K_pv and I at 400 eV": -77.2, "K_sv and I at 400 eV": -47.6, "K_sv_GW and I_sv_GW at 900 eV": -0.1}}, {"distance_Å": 1.1, "all_electrons_eV": 129.3, "VASP_eV": {"K_pv and I at 400 eV": 31.27, "K_sv and I at 400 eV": 73.67, "K_sv_GW and I_sv_GW at 900 eV": 125.2}, "error_in_%": {"K_pv and I at 400 eV": -75.8, "K_sv and I at 400 eV": -43.0, "K_sv_GW and I_sv_GW at 900 eV": -3.2}}, {"distance_Å": 1.2, "all_electrons_eV": 90.16, "VASP_eV": {"K_pv and I at 400 eV": 26.08, "K_sv and I at 400 eV": 58.34, "K_sv_GW and I_sv_GW at 900 eV": 86.2}, "error_in_%": {"K_pv and I at 400 eV": -71.1, "K_sv and I at 400 eV": -35.3, "K_sv_GW and I_sv_GW at 900 eV": -4.4}}, {"distance_Å": 1.3, "all_electrons_eV": 62.82, "VASP_eV": {"K_pv and I at 400 eV": 23.69, "K_sv and I at 400 eV": 46.86, "K_sv_GW and I_sv_GW at 900 eV": 60.51}, "error_in_%": {"K_pv and I at 400 eV": -62.3, "K_sv and I at 400 eV": -25.4, "K_sv_GW and I_sv_GW at 900 eV": -3.7}}, {"distance_Å": 1.4, "all_electrons_eV": 44.19, "VASP_eV": {"K_pv and I at 400 eV": 22.29, "K_sv and I at 400 eV": 37.18, "K_sv_GW and I_sv_GW at 900 eV": 43.21}, "error_in_%": {"K_pv and I at 400 eV": -49.6, "K_sv and I at 400 eV": -15.9, "K_sv_GW and I_sv_GW at 900 eV": -2.2}}, {"distance_Å": 1.5, "all_electrons_eV": 31.59, "VASP_eV": {"K_pv and I at 400 eV": 20.83, "K_sv and I at 400 eV": 28.87, "K_sv_GW and I_sv_GW at 900 eV": 31.2}, "error_in_%": {"K_pv and I at 400 eV": -34.1, "K_sv and I at 400 eV": -8.6, "K_sv_GW and I_sv_GW at 900 eV": -1.2}}, {"distance_Å": 1.6, "all_electrons_eV": 22.72, "VASP_eV": {"K_pv and I at 400 eV": 18.4, "K_sv and I at 400 eV": 21.86, "K_sv_GW and I_sv_GW at 900 eV": 22.54}, "error_in_%": {"K_pv and I at 400 eV": -19.0, "K_sv and I at 400 eV": -3.8, "K_sv_GW and I_sv_GW at 900 eV": -0.8}}, {"distance_Å": 1.8, "all_electrons_eV": 11.22, "VASP_eV": {"K_pv and I at 400 eV": 11.28, "K_sv and I at 400 eV": 11.34, "K_sv_GW and I_sv_GW at 900 eV": 11.17}, "error_in_%": {"K_pv and I at 400 eV": 0.6, "K_sv and I at 400 eV": 1.1, "K_sv_GW and I_sv_GW at 900 eV": -0.4}}, {"distance_Å": 2.0, "all_electrons_eV": 4.563, "VASP_eV": {"K_pv and I at 400 eV": 5.166, "K_sv and I at 400 eV": 4.71, "K_sv_GW and I_sv_GW at 900 eV": 4.564}, "error_in_%": {"K_pv and I at 400 eV": 13.2, "K_sv and I at 400 eV": 3.2, "K_sv_GW and I_sv_GW at 900 eV": 0.0}}, {"distance_Å": 2.2, "all_electrons_eV": 0.752, "VASP_eV": {"K_pv and I at 400 eV": 1.184, "K_sv and I at 400 eV": 0.858, "K_sv_GW and I_sv_GW at 900 eV": 0.774}}]}, "run_times": ["a free atom's levels in PySCF, in r²SCAN and then Hartree–Fock, to choose its frozen core, 2 runs (1 atoms): 3 to 10 s each on 16 vCPUs (AMD EPYC).", "all-electron runs of a free atom in PySCF: a search of its configurations in r²SCAN, and then LDA, PBE0, ωB97M-V, Hartree–Fock, MP2 and CCSD(T), 2 runs (1 atoms): 12 to 57 s each on 16 vCPUs (AMD EPYC).", "all-electron runs of the pair at each distance in PySCF: a search of its configurations in r²SCAN, and then LDA, PBE0, ωB97M-V, Hartree–Fock, MP2 and CCSD(T) (2 atoms): 2,393 s on 32 vCPUs (AMD EPYC).", "a search of the pair's configurations, in all-electron Hartree–Fock in PySCF (2 atoms): 755 s on 16 vCPUs (Intel Xeon).", "all-electron r²SCAN single points without spin in PySCF, of the pair and its atoms (2 atoms): 66 s on 16 vCPUs (AMD EPYC)."]}